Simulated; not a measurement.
{"film": "amorphous Ga–Zn oxide (Ga:Zn = 1:1)", "defect": "an oxygen vacancy", "method": "Plane-wave PAW DFT in VASP 6.6.1, with the potentials In_d, Ga_d_GW, Zn, O and H, at 450 eV, in a periodic amorphous cell of about 72 metal atoms, made self-consistent at the one k-point (¼, ¼, ¼). Each run begins with a rough one in PBEsol, which in a charged cell gives a BRMIX warning, as it starts from neutral atoms. Every run is a single point at a structure that r²SCAN relaxed in our DFT code, in a cell that a learned potential had quenched. A defect's structure is a minimum from a search about one site. It needn't be the lowest there, nor its charge the stable one. The cell has one defect for about 100 O, and a uniform background cancels any charge. Its O are matched to the perfect film's by the least movement, which also names any vacant site, and a distance from the defect is from the nearest of that site and its H. r²SCAN and LAK are meta-GGAs, and HSE06 is a screened hybrid. A hyperfine coupling, as ESR or ENDOR sees it, is between the cell's one unpaired electron and a nucleus, with the atoms at rest, scalar relativity and no spin–orbit coupling. It has an isotropic (Fermi contact) part and a dipolar one, and its principal values include both. The core's polarisation is included for O, and left out for the metals. The nuclear g-factors are 5.586 for ¹H, −0.758 for ¹⁷O, 1.231 for ¹¹⁵In, 1.344 for ⁶⁹Ga and 0.350 for ⁶⁷Zn, from PySCF's table. An atom's spin is that within its own sphere, so the atoms' spins add up to less than one, and H's small sphere holds only about 37% of a neutral H atom's. The spread is the share of the atoms over which the spin lies, by the participation ratio of their spins' sizes. The pattern's standard deviation is that in field of all the ESR lines together, resolved splittings included, from the couplings of all the cell's In, Ga and H, taken as those isotopes, over all directions, at a g of 2 and in a much greater field. It isn't one line's width, and where one nucleus gives most of it, ESR may see separate lines. In, Ga and Zn count as bonded to O within 2.65, 2.35 and 2.5 Å, and to H within 2.45, 2.2 and 2.25, and H to O within 1.3.", "film's_making": "The film is modelled by 8 cubic, periodic and stoichiometric cells of 162 atoms, with no surface and no hydrogen of their own. A learned potential cooled each from a melt, at 10 K/ps from 1,900 to 700 K, at no pressure. r²SCAN relaxed the cells to zero pressure, though a cube keeps a shear stress of about 1 GPa, and aged them: it put a vacancy (neutral, and +2) or a proton at each O, or a hydride beside each metal atom, relaxed, undid that and relaxed again, and kept any form that was over 0.04 eV lower with no O–O or metal–metal bond. A wider search can still find lower ones. A sputtered or ALD film isn't made so, and its structure may differ.", "known_errors": "Such a form is almost never the stable one, and many sites have none. Of about 2,100, 99% lay over the mean of the two neighbouring charges in HSE06, and a neutral H atom by 1.7 to 3.2 eV. In eight small radicals in r²SCAN, each element's largest principal values were on average within 3% of those of PySCF with all electrons. In another, whose spin lies in a p orbital of O, r²SCAN's isotropic part there was 50% too large, and HSE06's 4%. At a Zn with spin in its d shell, the core's term that is left out can exceed the isotropic coupling. In six defects' cells in r²SCAN, four k-points moved the largest isotropic coupling by at most 3%, though in three the gap closed, so a larger cell, which wasn't tried, might not hold the electron so. LAK's and HSE06's values are at r²SCAN's structure, and would differ at their own. No second code has repeated a film.", "lab_check": "Against the largest principal values at ten nuclei, of interstitial Zn in ZnSe, H in CaF₂, muonium in MgO and the radicals ZnH, GaO and InO, HSE06's median miss was 5%, with eight within 30%, which passes our bars of 15% and three quarters. r²SCAN's was 5%, and LAK's 6%. But the only Ga and In among them, in GaO and InO, were 46 and 68% too small in HSE06, 30 and 44% in r²SCAN, and 10 and 12% in LAK. We found no measured coupling of a vacancy, or in a film.", "series": "Hyperfine couplings: oxygen vacancies in amorphous Ga–Zn oxide (Ga:Zn = 1:1)", "cell": {"name": "cell 6, site 89", "atoms_with_no_defect": "Ga36 Zn36 O90", "side_Å": 12.66, "film's_density_g/cm³": 5.17}, "charge": "+1", "metals_about_the_vacant_site_in_the_perfect_film": "Ga2Zn", "electrons": "one more than O²⁻, OH⁻, H⁻ and H₂ need", "spin's_spread": {"r²SCAN": 0.028, "LAK": 0.03, "HSE06": 0.024}, "atom_with_the_most_spin_in_its_sphere": {"r²SCAN": "Ga 13", "LAK": "Ga 13", "HSE06": "Ga 13"}, "nuclei,_which_are_any_H_and_the_atoms_with_the_most_spin_or_contact_density": [{"nucleus": "⁶⁹Ga of atom 13", "neighbours": "O at 1.82, 1.92 and 1.92 Å; nearest metal Zn at 3.06 Å", "from_the_defect_Å": 1.77, "in_the_perfect_film": "O at 1.81, 1.83, 1.89 and 1.90 Å; nearest metal Zn at 2.98 Å", "moved_from_there_Å": 0.11, "spin_in_s,_p_and_d": {"r²SCAN": "0.139 0.125 0.001", "LAK": "0.140 0.120 0.000", "HSE06": "0.144 0.127 0.004"}, "isotropic_coupling_MHz": {"r²SCAN": 2683, "LAK": 2749, "HSE06": 2754}, "principal_values_MHz": {"r²SCAN": [2606, 2607, 2835], "LAK": [2669, 2669, 2908], "HSE06": [2675, 2675, 2912]}}, {"nucleus": "¹⁷O of atom 116", "neighbours_(and_how_many_O_each_metal_has)": "Ga at 1.82 Å (3 O), Zn at 1.98 Å (4 O), Zn at 2.02 Å (5 O), Zn at 2.34 Å (5 O)", "from_the_defect_Å": 3.15, "in_the_perfect_film": "Ga at 1.81 Å (4 O), Zn at 1.99 Å (4 O), Zn at 2.03 Å (5 O), Zn at 2.28 Å (5 O)", "moved_from_there_Å": 0.08, "spin_in_s,_p_and_d": {"r²SCAN": "0.005 0.060 0.000", "LAK": "0.005 0.065 0.000", "HSE06": "0.005 0.058 0.000"}, "isotropic_coupling_MHz": {"r²SCAN": -43.7, "LAK": -46.1, "HSE06": -44.1}, "principal_values_MHz": {"r²SCAN": [-31.2, -31.5, -68.5], "LAK": [-33.7, -33.9, -70.7], "HSE06": [-31.9, -32.5, -67.9]}}, {"nucleus": "¹⁷O of atom 147", "neighbours_(and_how_many_O_each_metal_has)": "Ga at 1.86 Å (4 O), Ga at 1.88 Å (4 O), Ga at 1.92 Å (3 O)", "from_the_defect_Å": 3.09, "in_the_perfect_film": "Ga at 1.86 Å (4 O), Ga at 1.89 Å (4 O), Ga at 1.89 Å (4 O)", "moved_from_there_Å": 0.09, "spin_in_s,_p_and_d": {"r²SCAN": "0.006 0.035 0.000", "LAK": "0.006 0.037 0.000", "HSE06": "0.006 0.034 0.000"}, "isotropic_coupling_MHz": {"r²SCAN": -51.1, "LAK": -52.4, "HSE06": -52.8}, "principal_values_MHz": {"r²SCAN": [-43.6, -43.9, -65.7], "LAK": [-45.1, -45.4, -66.8], "HSE06": [-45.2, -45.6, -67.4]}}, {"nucleus": "⁶⁷Zn of atom 45", "neighbours": "O at 1.91, 1.91 and 1.93 Å; nearest metal Zn at 2.91 Å", "from_the_defect_Å": 2.23, "in_the_perfect_film": "O at 1.92, 1.99, 1.99 and 2.03 Å; nearest metal Zn at 2.98 Å", "moved_from_there_Å": 0.27, "spin_in_s,_p_and_d": {"r²SCAN": "0.007 0.012 0.011", "LAK": "0.005 0.011 0.014", "HSE06": "0.008 0.013 0.009"}, "isotropic_coupling_MHz": {"r²SCAN": 32.1, "LAK": 21.5, "HSE06": 31.3}, "principal_values_MHz": {"r²SCAN": [27.2, 31.2, 38.0], "LAK": [16.1, 20.6, 27.9], "HSE06": [26.7, 30.0, 37.1]}}, {"nucleus": "⁶⁷Zn of atom 48", "neighbours": "O at 1.91, 1.94, 1.98 and 2.00 Å; nearest metal Zn at 2.92 Å", "from_the_defect_Å": 4.99, "in_the_perfect_film": "O at 1.91, 1.91, 1.99 and 2.01 Å; nearest metal Zn at 2.92 Å", "moved_from_there_Å": 0.03, "spin_in_s,_p_and_d": {"r²SCAN": "0.003 0.003 0.004", "LAK": "0.003 0.003 0.004", "HSE06": "0.003 0.003 0.002"}, "isotropic_coupling_MHz": {"r²SCAN": 13.3, "LAK": 12.4, "HSE06": 12.6}, "principal_values_MHz": {"r²SCAN": [11.9, 12.4, 15.4], "LAK": [11.0, 11.5, 14.7], "HSE06": [11.5, 11.8, 14.4]}}, {"nucleus": "⁶⁹Ga of atom 21", "neighbours": "O at 1.82, 1.84, 1.84 and 1.88 Å; nearest metal Zn at 3.01 Å", "from_the_defect_Å": 4.8, "in_the_perfect_film": "O at 1.81, 1.85, 1.87 and 1.89 Å; nearest metal Ga at 3.01 Å", "moved_from_there_Å": 0.13, "spin_in_s,_p_and_d": {"r²SCAN": "0.003 0.003 0.002", "LAK": "0.002 0.003 0.002", "HSE06": "0.002 0.003 0.001"}, "isotropic_coupling_MHz": {"r²SCAN": 49.4, "LAK": 45.6, "HSE06": 46.0}, "principal_values_MHz": {"r²SCAN": [46.4, 47.1, 54.7], "LAK": [42.4, 43.0, 51.4], "HSE06": [43.1, 43.6, 51.2]}}], "ESR_pattern's_standard_deviation_mT": {"whole": {"r²SCAN": 107.3, "LAK": 109.9, "HSE06": 110.1}, "without_the_nucleus_that_adds_most": {"r²SCAN": 2.2, "LAK": 2.0, "HSE06": 2.0}}, "run_times": ["r²SCAN single point with spin, and hyperfine couplings, in VASP (161 atoms): 1,471 s on 16 vCPUs (AMD EPYC).", "LAK single point with spin, and hyperfine couplings, in VASP (161 atoms): 1,222 s on 16 vCPUs (Intel Xeon).", "HSE06 single point with spin, and hyperfine couplings, in VASP (161 atoms): 3,832 s on 32 vCPUs (Intel Xeon)."]}